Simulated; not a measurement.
{"formula": "Rb2(OH)Br", "space_group": "P2_1/m", "property": "Seebeck coefficient against doping and temperature", "of": {"carriers": "electrons"}, "method": {"name": "Boltzmann equation at a constant relaxation time, on r²SCAN's bands with spin–orbit coupling and without rVV10", "program": "The DFT code and BoltzTraP2 26.3.1", "known_error": "In our only tests with gaps over 1 eV in r²SCAN, on three oxides and TiCoSb, whose gaps reach 2.2 eV, it fell short of all 14 measured coefficients, typically by a third. Our checks add no k-points between the lines that a note describes, so a value can occasionally be off by several times what they show, above all where many bands cross near an edge, as in a supercell."}, "notes": ["Each mass is that of one parabolic band with as many electrons and the same conductivity or Seebeck coefficient.", "The values without an axis are for grains of all orientations side by side. In so low a symmetry the axes are the conductivity's principal ones, which are found anew at each doping and temperature.", "While one sign of carrier conducts, the coefficient depends on how the relaxation time changes with energy, and not on its length. The second set of values has scattering in proportion to the density of states, which in doped crystals missed measurements by more, nearly always falling short, and sometimes had the wrong sign.", "The highest power factor is sought among the dopings of 10¹⁷ to 10²¹ per cm³ that give the coefficient the carriers' own sign, and leave the Fermi level within 0.5 eV of the gap.", "Doping only moves the Fermi level in the static crystal's bands, which is crude at 10²¹ per cm³. Phonon drag and polarons are left out, and whether the crystal can be so doped or so heated isn't calculated.", "The remaining notes are on the crystal's structure and ground state.", "The gap in r²SCAN+rVV10 is typically 20 to 30% too narrow, by our tests."], "caution": "Some of these results are doubtful; see the notes after them.", "values": {"net_doping_per_cm3": [1e+18, 1e+19, 1e+20, 1e+21], "seebeck_coefficient_microvolt_per_K": {"300 K": [-377, -188, -56, null], "600 K": [-467, -272, -106, null], "900 K": [-520, -324, -145, null]}, "seebeck_coefficient_with_scattering_by_density_of_states_microvolt_per_K": {"300 K": [-332, -149, -35, null], "600 K": [-420, -227, -71, null], "900 K": [-471, -276, -103, null]}, "seebeck_coefficient_by_axis_microvolt_per_K": {"best conducting": {"300 K": [-377, -189, -57, null], "600 K": [-467, -273, -106, null], "900 K": [-521, -325, -145, null]}, "second": {"300 K": [-376, -188, -56, null], "600 K": [-466, -272, -105, null], "900 K": [-520, -324, -144, null]}, "third": {"300 K": [-376, -188, -56, null], "600 K": [-466, -272, -105, null], "900 K": [-520, -324, -144, null]}}, "conductivity_over_relaxation_time_1e18_per_ohm_m_s": {"300 K": [0.069, 0.68, 6.5, null], "600 K": [0.067, 0.67, 6.4, null], "900 K": [0.065, 0.65, 6.3, null]}, "conductivity_over_relaxation_time_by_axis_1e18_per_ohm_m_s": {"best conducting": {"300 K": [0.071, 0.71, 6.8, null], "600 K": [0.07, 0.69, 6.7, null], "900 K": [0.068, 0.68, 6.6, null]}, "second": {"300 K": [0.068, 0.67, 6.4, null], "600 K": [0.066, 0.65, 6.3, null], "900 K": [0.064, 0.64, 6.1, null]}, "third": {"300 K": [0.068, 0.67, 6.3, null], "600 K": [0.066, 0.65, 6.2, null], "900 K": [0.064, 0.63, 6.1, null]}}, "fermi_level_above_the_conduction_band_bottom_eV": {"300 K": [-0.05, 0.02, 0.18, null], "600 K": [-0.15, -0.02, 0.17, null], "900 K": [-0.28, -0.09, 0.15, null]}, "conductivity_mass_in_electron_masses": {"300 K": [0.41, 0.41, 0.43, null], "600 K": [0.42, 0.42, 0.44, null], "900 K": [0.43, 0.43, 0.45, null]}, "seebeck_mass_in_electron_masses": {"300 K": [0.4, 0.4, 0.41, null], "600 K": [0.41, 0.41, 0.41, null], "900 K": [0.41, 0.41, 0.42, null]}, "highest_power_factor_over_relaxation_time_1e10_W_per_m_K2_s": {"300 K": 2.6, "600 K": 7.3, "900 K": 13}, "doping_at_that_power_factor_per_cm3": {"300 K": 2e+19, "600 K": 6e+19, "900 K": 1e+20}, "seebeck_coefficient_at_that_power_factor_microvolt_per_K": {"300 K": -134, "600 K": -133, "900 K": -134}, "gap_of_these_bands_eV": 4.13}, "structure": {"cell": {"a": 6.848, "b": 4.43, "c": 8.845, "beta": 108.38}, "sites": [["Rb", "2e", 0.207, 0.25, 0.3831], ["Rb", "2e", 0.2175, 0.25, 0.9643], ["O", "2e", 0.808, 0.25, 0.8291], ["H", "2e", 0.6595, 0.25, 0.7886], ["Br", "2e", 0.6764, 0.25, 0.3016]], "relaxed_in": "r²SCAN+rVV10", "starting_structure": "a calculated one from the Materials Project"}, "ground_state": {"method": "r²SCAN+rVV10", "program": "dft", "energy_above_hull_meV_per_atom": 9, "magnetic_order": "none"}, "notes_on_the_results": {"notes": ["The bands have a gap of 4.13 eV, against a gap of 4.13 eV without spin–orbit coupling. Without spin–orbit coupling the ground state has a narrower gap, of 4.03 eV, but these bands' own was kept.", "Within 0.3 eV of their bottom, the conduction bands have minima at Γ (one valley).", "The sums count the calculated bands' states within 1.2 eV of the band edges, with BoltzTraP2's limit on the Fermi function's argument (fd._FD_XMAX) set to 60. For the second set, our script finds the mean squared velocity at each energy in bins of 0.005 meV, on up to eight randomly shifted k-meshes.", "BoltzTraP2 interpolated the bands from 444 k-points that symmetry leaves distinct, and misses further points near the edges by about 1 meV. The crystal's lattice planes lie up to 8.4 Å apart, so each k-point near a band edge was put on a line of 12 across the zone, at right angles to those planes. As a check, the sums were repeated with lines of half as many, and with a Fourier series that is smoother from one line to the next, each time with other random shifts. That changes the given tables of Seebeck coefficients and conductivities by 3% or less, with a coefficient's size taken as at least 86 μV/K and at most 500.", "A null Seebeck coefficient at one doping is where the Fermi level would lie over 0.5 eV beyond the gap, which wasn't calculated."]}, "run_times": {"this_property": ["r²SCAN single point, 2 runs (10 atoms): 7 s (36 k-points) and 13 s (144 k-points) on 4 vCPUs (AMD EPYC).", "r²SCAN single point with band energies (10 atoms, 36 k-points, bands at 96 k-points): 9 s on 16 vCPUs (AMD EPYC).", "r²SCAN single point with band energies (10 atoms, 36 k-points, bands at 37 k-points): 7 s on 4 vCPUs (AMD EPYC).", "r²SCAN+SOC single point with band energies, 3 runs (10 atoms, 36 k-points): from 13 s (bands at 46 k-points) to 28 s (bands at 76 k-points) on 16 vCPUs (Intel Xeon), summing to 56 s.", "r²SCAN+SOC single point with band energies, 2 runs (10 atoms, 36 k-points, bands at 159 k-points): 22 to 23 s each on 16 vCPUs (Intel Xeon).", "BoltzTraP2, band interpolation and Boltzmann transport, 3 runs (10 atoms, 9 bands): from 16 s (444 irreducible k-points) to 17 s (303 irreducible k-points) on 4 vCPUs (AMD EPYC), summing to 50 s.", "BoltzTraP2, band interpolation and search for valleys (10 atoms, 9 bands, 132 irreducible k-points): 2 s on 4 vCPUs (AMD EPYC).", "Together these used 35 vCPU-minutes."]}}